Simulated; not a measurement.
{"formula": "BeSiAsP", "space_group": "Cc", "property": "point defect", "of": {"defect": "C on P's site"}, "method": {"name": "r²SCAN supercell at one k-point, searched from several starting structures in PBEsol, corrected for its size, and set against HSE06's band edges", "program": "VASP 6.6.1, with our DFT code for the band edges and the permittivity, and pydefect 0.10.1 for the correction", "known_error": "Twenty-four acceptors' levels were 0.26 eV from measured ones on average, and mostly too deep; formation energies were 0.5 eV off for Schottky and Frenkel pairs, nearly all in halides, and a like calculation of neutral oxygen vacancies was 0.8 eV off."}, "notes": ["Charges from +1 to −1 were calculated, in a supercell of 48 atoms whose images lie 9.8 Å apart. There, at one mean-value k-point, away from Γ, VASP relaxed eight defect structures with PBEsol, and then, with r²SCAN, the best at each charge that the defect held. A relaxation stops, often at its first step in the second functional, once it is predicted to gain under 4 meV more in the first or 8 meV in the second, and that gain is counted. One that runs out of steps may have up to 50 meV left. The size correction (after Kumagai and Oba) uses a static permittivity of 10.1 to 10.5 by axis.", "Only the nearest neighbours are listed, so longer bonds may be left out.", "The remaining notes are on the crystal's structure and ground state.", "The gap in r²SCAN is typically 20 to 30% too narrow, by our tests."], "caution": "Some of these results are doubtful; see the notes after them.", "values": {"host_band_gap_eV": 1.71, "stable_charges": [0, -1], "transition_levels": [{"charges": "0/-1", "above_valence_band_eV": 0.05, "below_conduction_band_eV": 1.66, "kind": "shallow acceptor"}], "formation_energy_with_fermi_level_at_valence_band_top_eV": {"0": 2.35, "-1": 2.39}, "formation_energy_with_fermi_level_in_mid_gap_eV": 1.54, "growth_for_these_energies": {"favours_the_defect": "most", "chemical_potentials_from_elements_at_0_K_eV": {"C": -0.13, "P": -0.49}, "in_equilibrium_with": ["solid BeSiAs₂ from the Materials Project", "solid BeAs₂ (structure by analogy)", "solid Be₂C from the Materials Project", "solid SiC from the Materials Project"]}}, "structure": {"cell": {"a": 7.39, "b": 7.39, "c": 6.372, "beta": 125.22}, "sites": [["Be", "4a", 0, 0.133, 0], ["Si", "4a", 0.0134, 0.3807, 0.4999], ["As", "4a", 0.1241, 0.1164, 0.7501], ["P", "4a", 0.1392, 0.3685, 0.2499]], "relaxed_in": "r²SCAN", "starting_structure": "a calculated one from the Open Quantum Materials Database"}, "ground_state": {"method": "r²SCAN", "program": "our DFT code", "energy_above_hull_meV_per_atom": 4, "magnetic_order": "none"}, "notes_on_the_results": {"notes": ["Aligned by the mean electrostatic potential, HSE06's valence-band top lies 0.28 eV below r²SCAN's, and its conduction-band bottom 0.08 eV above r²SCAN's, whose gap is 1.35 eV with the supercell's settings. Unless it is said below, a deep level stays put while those edges move, so its depth changes by that edge's shift.", "The level (0/−1) is shallow: no deeper state of its hole was found by a search that began in PBEsol, and a hydrogen-like model with a calculated band mass of 0.36 free-electron masses binds it by roughly 0.047 eV.", "At a charge of −1, it has 2 Be at 1.87 Å and 2 Si at 1.88 Å, where P had 2 Be at 2.18 Å and 2 Si at 2.26 Å.", "These energies put the crystal 4 meV per atom above its competing phases of other formulas, which is within the functional's error, so it is taken as level with them, which narrows the chemical potentials' range or fixes them.", "With the Fermi level at the valence-band top, the formation energy is 4.44 eV at a charge of +1. By these runs that charge is never stable, and in a larger cell the defect may not keep it."]}, "run_times": {"this_property": ["Our DFT code, r²SCAN single point (8 atoms, 75 k-points): 9 s on 4 vCPUs (AMD EPYC).", "Our DFT code, HSE06 single point with band energies, 2 runs (8 atoms, 5×5×5 k-mesh): 47 s (bands at 1 k-point) and 58 s (bands at 2 k-points) on 16 vCPUs (AMD EPYC).", "Our DFT code, r²SCAN single point with band energies (8 atoms, 128 k-points, bands at 4 k-points): 12 s on 4 vCPUs (AMD EPYC).", "Our DFT code, r²SCAN DFPT Γ-point phonons, permittivity and Born charges with their ground state (8 atoms, 147 k-points, 686-point k-mesh for the density and further k-points of its own for the field's response): 75 s on 16 vCPUs (AMD EPYC).", "pydefect, finite-size charge corrections, 7 runs: 2 to 3 s each on 4 vCPUs, summing to 18 s.", "Its runs, timed or not, include those on the perfect crystal, and any on an element, but not those behind its hull of competing phases."]}}